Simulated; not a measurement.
{"formula": "AlSiP", "space_group": "P3m1", "property": "band gap", "method": {"name": "HSE06, without phonons or spin–orbit coupling, but for the values that name the coupling", "program": "dft", "known_error": "In our tests on 150 semiconductors to which it gave 1 to 4 eV, HSE06 missed the measured gap by 0.3 eV on average, and was up to about 1 eV too narrow in ionic ones."}, "values": {"band_gap_eV": 1.65, "gap_type": "indirect", "valence_top_at": "Γ", "conduction_bottom_at": "M", "least_direct_gap_eV": 2.65, "least_direct_gap_at": "Γ", "band_gap_with_spin_orbit_eV": 1.63}, "structure": {"cell": {"a": 3.865, "c": 9.527}, "sites": [["Al", "1a", 0, 0, 0], ["Al", "1b", "1/3", "2/3", 0.3331], ["Si", "1a", 0, 0, 0.7401], ["Si", "1c", "2/3", "1/3", 0.6586], ["P", "1b", "1/3", "2/3", 0.0863], ["P", "1c", "2/3", "1/3", 0.4181]], "relaxed_in": "r²SCAN", "starting_structure": "a calculated one from the Alexandria database"}, "ground_state": {"method": "r²SCAN", "program": "dft", "energy_above_hull_meV_per_atom": 58, "band_gap_eV": 1.29, "magnetic_order": "none"}, "notes_on_the_results": {"notes": ["The gap with spin–orbit coupling is HSE06's, less the 0.02 eV that the coupling takes from the gap in r²SCAN on this structure."]}, "run_times": {"this_property": ["HSE06 single point with band energies (6 atoms, 144 k-points, bands at 3 k-points): 15 s on 16 vCPUs (AMD EPYC).", "r²SCAN+SOC single point with band energies (6 atoms, 72 k-points, with a search for the band edges over many further k-points): 6 s on 16 vCPUs (AMD EPYC).", "Together these used 5.6 vCPU-minutes.", "Of these, the runs added for a study of the band edges with spin–orbit coupling (methods run: r²SCAN+SOC) used 96 vCPU-seconds.", "A calculation may also rest on runs that weren't added for it."]}}